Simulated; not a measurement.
{"formula": "KHg(SCN)3", "space_group": "P2_1/m", "property": "relaxed structure and formation energy", "method": {"name": "r²SCAN", "program": "dft", "known_error": "On compounds other than oxides and halides in our tests, it missed measured formation enthalpies by 0.06 eV per atom and volumes by 1.6% on average. Its competing phases and elements may have used any of our builds. Put on one zero, their energies agreed within 0.13 meV per atom in nine of ten, but about one magnetic run in fifty ended in another state."}, "notes": ["A learned potential took the relaxation's first steps, and DFT finished it. No distortion of lower symmetry was looked for, except any that an order of spins or orbitals brings, so the crystal may be unstable against one.", "The values with spin–orbit coupling rest on a further run, with no atom moved. All the others leave it out.", "The hull is built from a list of measured and predicted phases of these elements, in the same method. Most of those were relaxed by a learned potential and then loosely by DFT, which in a few left the potential's cell as it was.", "A label such as C1 counts that element's sites, in the structure's order.", "The gap in r²SCAN is typically 20 to 30% too narrow, by our tests."], "values": {"formation_energy_eV_per_atom": -0.026, "energy_above_hull_meV_per_atom": 247, "cohesive_energy_eV_per_atom": 4.33, "band_gap_eV": 2.35, "gap_is_direct": false, "least_direct_gap_eV": 2.4, "density_g_per_cm3": 2.98, "volume_Å3_per_atom": 20.98, "magnetic_order": "none", "formation_energy_with_spin_orbit_eV_per_atom": -0.027, "band_gap_with_spin_orbit_eV": 2.35, "least_direct_gap_with_spin_orbit_eV": 2.4, "dimensions_of_bonding": 3, "is_polar": false, "nearest_neighbours_Å": {"C–N": 1.17, "C–S": 1.65, "Hg–S": 2.44, "K–N": 2.92}, "neighbours": {"K": "7 N at 2.92 to 3.03 Å and 1 S at 3.67 Å", "Hg": "4 S (1 at 2.44, 1 at 2.48 and 2 at 2.79 Å, the nearest two 155° apart) [HgS₄, with angles of 94, 102 and 155°]", "C1, C2 and C3": "1 N at 1.17 Å and 1 S at 1.65 to 1.66 Å (N–C–S 176 to 180°)", "N1 and N2": "1 C at 1.17 Å and 2 K at 2.92 to 2.93 Å", "N3": "1 C at 1.17 Å and 3 K (2 at 2.97 and 1 at 3.03 Å)", "S1 and S3": "1 C at 1.66 Å and 1 Hg at 2.44 to 2.48 Å (C–S–Hg 98 to 100°)", "S2": "1 C at 1.65 Å, 2 Hg at 2.79 Å and 1 K at 3.67 Å"}, "shortest_distances_of_other_pairs_Å": {"K–C": 3.5}, "lowest_mixture_of_other_formulas": [{"formula": "N2", "space_group": "Pa-3", "share_of_atoms": 0.273, "formation_energy_eV_per_atom": -0.016, "structure_is_from": "the Materials Project"}, {"formula": "C", "share_of_atoms": 0.273}, {"formula": "KS3", "space_group": "P2_1/c", "share_of_atoms": 0.218, "formation_energy_eV_per_atom": -0.625, "structure_is_from": "the Materials Project"}, {"formula": "K2Hg3S4", "space_group": "Pbcn", "share_of_atoms": 0.164, "formation_energy_eV_per_atom": -0.697, "structure_is_from": "the Materials Project"}, {"formula": "HgS", "space_group": "P3_221", "share_of_atoms": 0.073, "formation_energy_eV_per_atom": -0.24, "structure_is_from": "the Materials Project"}], "energy_above_that_mixture_meV_per_atom": 247}, "measured": ["Measured at an unlisted temperature: a = 10.976 Å, b = 4.077 Å, c = 11.273 Å and β = 114.95° (Weil and Häusler, Acta Crystallographica E, 2014; COD 2239821). The relaxed volume is 0.9% larger. In the measured cell, the relaxed fractional coordinates put every atom within 0.07 Å of its measured place.", "Measured on KHg(SCN)3 (monoclinic): density 3 g/cm³.", "Measured: volume 20.79 Å³/atom (293 K, diffraction)."], "structure": {"cell": {"a": 11.028, "b": 4.073, "c": 11.386, "beta": 115.49}, "sites": [["K", "2e", 0.2118, 0.25, 0.0957], ["Hg", "2e", 0.7753, 0.25, 0.3559], ["C", "2e", 0.4744, 0.25, 0.8559], ["C", "2e", 0.704, 0.25, 0.599], ["C", "2e", 0.9672, 0.25, 0.2146], ["N", "2e", 0.5874, 0.25, 0.8758], ["N", "2e", 0.7665, 0.25, 0.7118], ["N", "2e", 0.9405, 0.25, 0.1037], ["S", "2e", 0.0073, 0.25, 0.3726], ["S", "2e", 0.3145, 0.25, 0.829], ["S", "2e", 0.6063, 0.25, 0.4404]], "relaxed_in": "r²SCAN", "before_relaxation": {"source": "a measured one from the Crystallography Open Database", "space_group": "P2_1/m", "cell": {"a": 10.976, "b": 4.077, "c": 11.273, "beta": 114.95}, "sites": [["K", "2e", 0.2154, 0.25, 0.0943], ["Hg", "2e", 0.7749, 0.25, 0.3546], ["C", "2e", 0.4719, 0.25, 0.8579], ["C", "2e", 0.7023, 0.25, 0.5981], ["C", "2e", 0.9686, 0.25, 0.2152], ["N", "2e", 0.5835, 0.25, 0.879], ["N", "2e", 0.7618, 0.25, 0.7091], ["N", "2e", 0.9426, 0.25, 0.106], ["S", "2e", 0.0061, 0.25, 0.3754], ["S", "2e", 0.3099, 0.25, 0.8281], ["S", "2e", 0.6074, 0.25, 0.4384]]}}, "notes_on_the_results": {"notes": ["Through its 4 S, Hg shares corners with 2 Hg (Hg–S–Hg 94°). That count leaves out K, C and N.", "The formation energy is relative to bcc K, solid Hg, graphite, N₂ molecules and orthorhombic S₈.", "Another structure of this formula, one from the Materials Project in space group P2_1/c, lies 1 meV per atom below the crystal, which counts as a tie, and has nearly the same volume.", "No moments survive from a start with parallel spins.", "The band gap is indirect, from the zone-boundary point k = (0.5, 0, −0.5) to the zone-boundary point k = (0, 0, 0.5). The least direct gap lies at the zone-boundary point k = (0, 0, 0.5). Here k is in the reciprocal axes of the conventional cell."]}, "run_times": {"relaxation_and_ground_state": ["r²SCAN single point, 2 runs (22 atoms): 13 s (16 k-points) and 24 s (24 k-points, spin-polarised) on 4 vCPUs (AMD EPYC).", "r²SCAN single point (22 atoms, 80 k-points): 12 s on 16 vCPUs (AMD EPYC).", "r²SCAN relaxation (22 atoms, 24 k-points, 7 steps): 14 s on 16 vCPUs (AMD EPYC).", "r²SCAN single point with band energies, 2 runs (22 atoms, 24 k-points): 9 s (bands at 22 k-points) and 12 s (bands at 72 k-points) on 16 vCPUs (AMD EPYC).", "r²SCAN+SOC single point with band energies (22 atoms, 16 k-points, bands at 12 k-points): 17 s on 16 vCPUs (AMD EPYC).", "Together these used 20 vCPU-minutes."]}}